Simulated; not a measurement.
{"material": "A free film of tetragonal (P4₂/nmc) ZrO2 with (110) faces, 8 layers of cations thick, with its lattice free, bare", "series": ["A free film of tetragonal (P4₂/nmc) ZrO2 with (110) faces, 8 layers of cations thick, bare. What changes is the strain.", "A free film of tetragonal (P4₂/nmc) ZrO2 with (110) faces, with its lattice free, bare. What changes is the thickness.", "A free film of a compound in the phase tetragonal (P4₂/nmc) with (110) faces, 8 layers of cations thick, with its lattice free, bare. What changes is the compound.", "A free film of ZrO2 with faces that come from the fluorite cube's {100}, 8 layers of cations thick, with its lattice free, bare. What changes is the phase and its face."], "method": "Plane-wave PAW DFT in VASP 6.6.1, with static nuclei and a 600 eV cutoff, on a neutral periodic film of Zr16O32 with 14 Å of vacuum and a dipole correction. It was cut from the crystal's r²SCAN+rVV10 structure (indexed on a cell of 3.595, 3.595 and 5.204 Å at 90.0°, 90.0° and 90.0°), with a face of 5.084 × 5.204 Å at 90.0°. Energies are on a 2×2 k-mesh that is shifted off Γ. Levels are on a 2×2 one with Γ, which can miss a band's edge, and so are HSE06's energies, as differences from r²SCAN+rVV10's. One-shot HSE06 is HSE06's energy and levels on r²SCAN+rVV10's orbitals, without self-consistency. There is no vibrational energy, substrate or electrode. It began as the film that was found at that lattice with the help of the learned potential PET-MAD, whose search is in its own record, and r²SCAN+rVV10 then relaxed its atoms and its face's cell, with steps from PET-MAD. Areas are those before that, and its bonds are compared with the crystal's with that strain undone. Every atom was free, with no symmetry. The other functionals' values are single points on that structure and on its crystal's. By our own marks, a film keeps its phase if at most a twentieth of its middle layers' bonds break, as few are new, and as vectors they lie within 0.3 Å of the crystal's on average, and keep 40% of the differences between their lengths. A bond that moves by over 1.2 Å counts as broken.", "known_errors": ["r²SCAN+rVV10's bare surface energies, as means over Wulff shapes, against 17 measured on oxides, nearly all by calorimetry on powders: 28% off on average (our mark is 25%), and 7 are too large in size; the changes between them are 79% off (mark 50%), and 37 of 49 go the right way. This missed our marks. The measurements disagree too: monoclinic ZrO2 has 3.45 J/m² by its heat of solution (Radha et al., 2009), and 1.93 by that of adsorbing water (Drazin and Castro, 2015).", "r²SCAN+rVV10's shifts of the outer atoms, against 18 from diffraction on TiO2, Al2O3, MgO and ZnO: 64% off on average (our mark is 40%), and 12 are too large in size; 16 of 18 have the right sign. This missed our marks.", "The crystals' ionisation energies in HSE06, one-shot or self-consistent, against 9 from photoemission on oxides and GaN: 7% off on average (our mark is 10%), and 3 are too large in size; the changes between them are 71% off (mark 50%), and 24 of 27 go the right way. This missed our marks.", "A search with twice the effort, from another seed, found a lower form, by over 0.02 J/m², in 0 of 40 bare films that keep their phase. The largest gain was 0.00 J/m², or 0% of their mean surface energy.", "The records give the forms so found, but a film with no such start may have missed as much.", "In PBEsol, Quantum ESPRESSO's energies for each area differ from VASP's by 1.1% on average, in 82 of our bare films.", "On average over the 319 of our bare ZrO2 films that had both, one-shot HSE06 differs from self-consistent HSE06 by 0.2% in the energy for each area, +0.05 eV (+0.6%) in the ionisation energy and +0.12 eV (+2.4%) in the gap."], "doubts": ["Some of these results are doubtful; see the notes after them."], "thickness_at_the_crystal's_density_nm": 2.03, "energies": {"about": "The film's energy over that of its crystal, for the area of its two faces, so it's their mean.", "surface_energy_J_per_m2": {"r²SCAN+rVV10": 1.937, "r²SCAN": 1.701, "PBEsol": 1.604, "LDA": 1.842, "one-shot HSE06": 1.565, "HSE06": 1.564, "spread_as_percent_of_the_main_value": 19}, "the_compound's_usual_phase": "monoclinic (P2₁/c)", "the_film's_energy_over_that_phase's_crystal_meV_per_cation": {"r²SCAN+rVV10": 460.6, "r²SCAN": 430.9, "PBEsol": 409.7, "LDA": 435.0, "one-shot HSE06": 419.5, "HSE06": 418.1}, "its_own_crystal's_part_of_that_meV_per_cation": {"r²SCAN+rVV10": 60.9, "r²SCAN": 79.8, "PBEsol": 78.7, "LDA": 54.7, "one-shot HSE06": 96.6, "HSE06": 95.3}}, "r²SCAN+rVV10_stress": {"principal_strains_percent": [-0.52, -2.17], "energy_gained_by_freeing_the_lattice_meV_per_cation": 21.3}, "levels_eV": {"the_top's_vacuum_over_the_bottom's": {"r²SCAN+rVV10": -0.01, "r²SCAN": -0.01, "PBEsol": -0.01, "LDA": -0.01, "HSE06": -0.01}, "about_the_edges": "Against the vacuum beside each face. The film's own edges are its last filled and first empty levels, wherever in the film they lie. The crystal's edges are those of the bulk, placed by the mean potential at the middle layers' cations, so they leave out surface states and confinement.", "the_film's_own_edges": {"r²SCAN+rVV10": {"top": {"ionisation_energy": 7.62, "electron_affinity": 3.78}, "bottom": {"ionisation_energy": 7.63, "electron_affinity": 3.79}, "gap": 3.84}, "one-shot HSE06": {"top": {"ionisation_energy": 8.39, "electron_affinity": 3.33}, "bottom": {"ionisation_energy": 8.4, "electron_affinity": 3.34}, "gap": 5.06}, "HSE06": {"top": {"ionisation_energy": 8.35, "electron_affinity": 3.41}, "bottom": {"ionisation_energy": 8.36, "electron_affinity": 3.42}, "gap": 4.94}}, "the_crystal's_edges": {"r²SCAN+rVV10": {"top": {"ionisation_energy": 8.17, "electron_affinity": 3.6}, "bottom": {"ionisation_energy": 8.19, "electron_affinity": 3.61}, "gap": 4.58}, "one-shot HSE06": {"top": {"ionisation_energy": 8.89, "electron_affinity": 3.1}, "bottom": {"ionisation_energy": 8.91, "electron_affinity": 3.11}, "gap": 5.79}, "HSE06": {"top": {"ionisation_energy": 8.92, "electron_affinity": 3.23}, "bottom": {"ionisation_energy": 8.94, "electron_affinity": 3.24}, "gap": 5.7}}}, "r²SCAN+rVV10_structure": {"about": "Coordinations are Hoppe's effective ones, with their weighted bond lengths. An anion's charge is Bader's, with its hydrogens'. A face's anions are those down to 1.2 Å under its outer layer of cations.", "space_group_within_0.05_A": "P222_1", "its_cut_leaves_two_like_faces": true, "the_crystal": {"coordination": 6.7, "bond_A": 2.156, "bader_charge_e": 2.69, "anions": ["8 O on 4 cations at 2.23 Å, -1.34 e"]}, "layers_of_cations_from_the_top": {"coordination": [4.8, 6.3, 6.9, 7.0, 7.0, 7.0, 6.3, 4.8], "bond_A": [2.064, 2.142, 2.164, 2.161, 2.161, 2.164, 2.142, 2.064], "bader_charge_e": [2.6, 2.68, 2.69, 2.69, 2.69, 2.69, 2.68, 2.6]}, "spacings_between_them_A": [2.637, 2.591, 2.57, 2.565, 2.57, 2.592, 2.634], "their_changes_from_the_crystal's_percent": [3.7, 1.9, 1.1, 0.9, 1.1, 2.0, 3.6], "each_face's_anions_and_any_foreign_ones_inside": {"top": ["2 O on 2 cations at 2.03 Å, -1.27 e", "2 O on 4 cations at 2.25 Å, -1.34 e"], "bottom": ["2 O on 2 cations at 2.03 Å, -1.26 e", "2 O on 4 cations at 2.24 Å, -1.34 e"]}, "cell_A": [[5.057, -0.002, 0.0], [-0.002, 5.091, 0.0], [0.0, 0.0, 34.1]], "fractional_positions": {"O": "0.7505 0.2496 0.7942; 0.2511 0.7512 0.7942; 0.2508 0.2513 0.7382; 0.7514 0.7488 0.7382; 0.7513 0.2496 0.7183; 0.2510 0.7504 0.7183; 0.2436 0.2322 0.6580; 0.7575 0.7687 0.6580; 0.7523 0.2692 0.6444; 0.2487 0.7317 0.6444; 0.2427 0.2846 0.5792; 0.7581 0.7162 0.5792; 0.7530 0.2098 0.5717; 0.2478 0.7909 0.5717; 0.7503 0.3000 0.5000; 0.2508 0.7003 0.5000; 0.7507 0.7902 0.5000; 0.2504 0.2101 0.5000; 0.2528 0.7902 0.4284; 0.7485 0.2103 0.4284; 0.7425 0.7163 0.4208; 0.2588 0.2841 0.4208; 0.2527 0.7317 0.3556; 0.7487 0.2685 0.3556; 0.7441 0.7679 0.3420; 0.2573 0.2323 0.3420; 0.2512 0.7508 0.2817; 0.7506 0.2498 0.2817; 0.2510 0.2515 0.2618; 0.7507 0.7490 0.2618; 0.2504 0.7509 0.2058; 0.7509 0.2493 0.2058", "Zr": "0.5007 0.5004 0.7664; 0.0007 0.0005 0.7662; 0.5006 0.0006 0.6896; 0.0005 0.5006 0.6883; 0.0005 0.0004 0.6130; 0.5004 0.5004 0.6129; 0.0005 0.5003 0.5387; 0.5005 0.0002 0.5365; 0.0006 0.0002 0.4634; 0.5006 0.5002 0.4614; 0.0007 0.5002 0.3871; 0.5007 0.0002 0.3870; 0.5007 0.5001 0.3117; 0.0007 0.0001 0.3103; 0.5006 0.0000 0.2339; 0.0006 0.5000 0.2336"}}, "notes_on_the_results": {"doubts": ["It isn't the lowest form, as even at the crystal's own lattice a film that we count as having left this phase lies 0.37 J/m² lower in r²SCAN+rVV10."]}, "run_times": ["a crystal's r²SCAN+rVV10 relaxation in VASP, with steps from PET-MAD, 10 runs (12 to 24 atoms): 274 to 1,537 s each on 16 vCPUs (AMD EPYC, Intel Xeon).", "a search of the faces with the learned potential PET-MAD, 2 runs (48 atoms): 301 to 532 s each on 16 vCPUs (AMD EPYC, Intel Xeon).", "a film's r²SCAN+rVV10 relaxation in VASP, with steps from PET-MAD, 7 runs (48 atoms): 677 to 2,160 s each on 16 vCPUs (AMD EPYC, Intel Xeon).", "relaxations with the learned potential PET-MAD, 3 runs (48 atoms): 38 to 88 s each on 8 vCPUs (AMD EPYC, Intel Xeon).", "a film's single points in VASP, in r²SCAN+rVV10, r²SCAN, PBEsol and the LDA, with Bader's charges by critic2 (48 atoms): 1,076 s on 16 vCPUs (Intel Xeon).", "a film's one-shot HSE06 single point in VASP, after one in r²SCAN+rVV10 (48 atoms): 480 s on 16 vCPUs (AMD EPYC).", "a film's HSE06 single point in VASP, after one in r²SCAN+rVV10 (48 atoms): 4,700 s on 32 vCPUs (AMD EPYC).", "a crystal's single points in VASP, in r²SCAN+rVV10, r²SCAN, PBEsol and the LDA, with Bader's charges by critic2 (12 atoms): 221 s on 8 vCPUs (AMD EPYC).", "a crystal's one-shot HSE06 single point in VASP, after one in r²SCAN+rVV10, 3 runs (12 atoms): 158 to 197 s each on 8 vCPUs (AMD EPYC).", "a crystal's HSE06 single point in VASP, after one in r²SCAN+rVV10 (12 atoms): 736 s on 16 vCPUs (AMD EPYC).", "a crystal's single points in VASP, in r²SCAN+rVV10, r²SCAN, PBEsol and the LDA, with Bader's charges by critic2, 2 runs (12 atoms): 155 to 179 s each on 16 vCPUs (AMD EPYC).", "a crystal's HSE06 single point in VASP, after one in r²SCAN+rVV10, 2 runs (12 atoms): 952 to 1,148 s each on 32 vCPUs (AMD EPYC).", "a crystal's r²SCAN+rVV10 relaxation in VASP, with steps from PET-MAD, 2 runs (12 atoms): 330 to 446 s each on 8 vCPUs (Intel Xeon)."]}